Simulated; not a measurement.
{"formula": "MgO", "space_group": "Fm-3m", "property": "the gap in a hybrid made for molecules, with unscreened exchange at long range", "method": {"name": "a long-range corrected hybrid, starting from the crystal as relaxed in r²SCAN", "program": "dft", "settings": {"hybrid": "LC-wPBE"}, "run_in": "LC-ωPBE", "as_run": ["The DFT code calculated the crystal as relaxed in r²SCAN, with no atom moved, in LC-ωPBE, which has no exact exchange at short range and 100% at long range, on PBE."], "in_general": "CAM-B3LYP (Yanai et al., 2004) and LC-ωPBE (Vydrov and Scuseria, 2006) lack a crystal's screening. Spin–orbit coupling and zero-point motion are left out. Allowing for those, in our tests CAM-B3LYP's gaps were 1 to 3 eV too wide in semiconductors and main-group oxides, and LC-ωPBE's 4 to 5, reaching 5 and 7 with partly filled d shells. CAM-B3LYP was within about 1 eV in alkali halides and alkaline-earth fluorides. The DFT code gives the levels and the moments. Our own scripts find the band edges, taking levels between the k-mesh's points from a like hybrid of shorter range."}, "notes": ["The DFT code calculated the crystal as relaxed in r²SCAN, with no atom moved, in LC-ωPBE, which has no exact exchange at short range and 100% at long range, on PBE."], "values": {"band_gap_by_LC-ωPBE_in_eV": 12.21}, "structure": {"cell": {"a": 4.204}, "sites": [["Mg", "4a", 0, 0, 0], ["O", "4b", 0.5, 0.5, 0.5]], "relaxed_in": "r²SCAN", "starting_structure": "a measured one from the Crystallography Open Database"}, "notes_on_the_results": {"notes": ["Band gap (LC-ωPBE): 12.21 eV, direct, at Γ. r²SCAN's own gap is 5.68 eV, and direct."]}, "run_times": {"this_calculation": ["LC-ωPBE single point (2 atoms, 7×7×7 k-mesh): 3 s on 16 vCPUs (Intel Xeon)."]}}